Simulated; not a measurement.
{"formula": "ZrAl2", "space_group": "P6_3/mmc", "property": "electric field gradients and quadrupole couplings", "method": {"name": "r²SCAN", "program": "dft", "known_error": "In our tests on 74 crystals, 83 quadrupole couplings of various elements lay typically 10% from the measured ones, and within 25% four times in five, though small ones can be far off."}, "notes": ["The gradients are for atoms at rest. Vzz is the tensor's principal value of largest size. A coupling is the size of eQVzz/h, for the isotope's tabulated quadrupole moment Q (Stone, IAEA, INDC(NDS)-0833, 2021). A site's number counts its element's sites in the structure's order."], "caution": "Some of these results are doubtful; see the notes after them.", "structure": {"cell": {"a": 5.282, "c": 8.729}, "sites": [["Zr", "4f", "1/3", "2/3", 0.0646], ["Al", "2a", 0, 0, 0], ["Al", "6h", 0.8292, 0.6584, 0.25]], "relaxed_in": "r²SCAN", "starting_structure": "a calculated one from the Materials Project"}, "values": {"sites": {"Zr": {"Vzz_1e21_V_per_m2": -1.26, "asymmetry": 0.0, "isotope": "91Zr", "quadrupole_coupling_size_MHz": 5.35, "highest_NQR_line_MHz": 1.6}, "Al1": {"Vzz_1e21_V_per_m2": 1.66, "asymmetry": 0.0, "Vzz_axis": "along c", "isotope": "27Al", "quadrupole_coupling_size_MHz": 5.87, "highest_NQR_line_MHz": 1.76}, "Al2": {"Vzz_1e21_V_per_m2": 0.55, "asymmetry": 0.53, "Vzz_axis": "at right angles to c", "isotope": "27Al", "quadrupole_coupling_size_MHz": 1.94, "highest_NQR_line_MHz": 0.553}}}, "ground_state": {"method": "r²SCAN", "program": "dft", "energy_above_hull_meV_per_atom": 0, "magnetic_order": "none"}, "notes_on_the_results": {"notes": ["By Löwdin's projections, Al1's p orbital along the axis of Vzz holds 0.64 electrons, and the two across it 0.83 each on average; Al2's p orbital along the axis of Vzz holds 0.71 electrons, and the two across it 0.83 each on average. These counts move charge from anions to cations, so they compare only between sites with like neighbours, and to about 0.03 electron. So small an imbalance says little about the gradient.", "At Zr, a coarser mesh of k-points may change the gradient by up to a quarter, or by 0.04 × 10²¹ V/m² where it is small.", "The remaining notes are on the crystal's structure and ground state.", "Learned potentials relaxed some other structures of this formula and put them higher, and DFT didn't calculate them, so one may still be lower."]}, "run_times": {"this_property": ["r²SCAN single point with electric field gradients (12 atoms, 1,152 k-points): 6 s on 16 vCPUs (Intel Xeon).", "r²SCAN single point with electric field gradients (12 atoms, 600 k-points): 8 s on 4 vCPUs (AMD EPYC).", "r²SCAN single point (12 atoms, 600 k-points): 12 s on 4 vCPUs (AMD EPYC).", "Together these used 2.9 vCPU-minutes."]}}